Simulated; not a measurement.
{"formula": "CaAu2In2", "space_group": "Pnma", "property": "relaxed structure and formation energy", "method": {"name": "r²SCAN", "program": "our DFT code", "known_error": "On alloys and other crystals with few anions or none in our tests, it missed measured formation enthalpies by 0.05 eV per atom and volumes by 1.5% on average. Its competing phases and elements may have used any of our builds. Put on one zero, their energies agreed within 0.13 meV per atom in nine of ten, but about one magnetic run in fifty ended in another state."}, "notes": ["A learned potential took the relaxation's first steps, and DFT finished it. No distortion of lower symmetry was looked for, except any that an order of spins or orbitals brings, so the crystal may be unstable against one.", "The values with spin–orbit coupling rest on a further run, with no atom moved. All the others leave it out. In our tests on six compounds, our DFT code and VASP differed by 0.01 eV per atom on average in the coupling's effect on the formation energy.", "The hull is built from a list of measured and predicted phases of these elements, in the same method. Most of those were relaxed by a learned potential and then loosely by DFT, which in a few left the potential's cell as it was.", "In our tests the cohesive energies of 22 transition metals missed by 0.4 eV per atom on average, and a compound carries its elements' errors in proportion.", "The states at the Fermi level are averaged over about 0.1 eV.", "A label such as Au1 counts that element's sites, in the structure's order.", "The formation energy is relative to fcc Ca, fcc Au and tetragonal In.", "Our list of phases has no other structure of this formula, so none was compared."], "structure": {"cell": {"a": 8.396, "b": 4.575, "c": 12.261}, "sites": [["Ca", "4c", 0.1996, 0.25, 0.1676], ["Au", "4c", 0.0088, 0.25, 0.6705], ["Au", "4c", 0.4031, 0.25, 0.4881], ["In", "4c", 0.088, 0.25, 0.4417], ["In", "4c", 0.1648, 0.25, 0.8618]], "relaxed_in": "r²SCAN", "before_relaxation": {"source": "a guess, made by putting other elements into another crystal's structure, and relaxing or resizing it with learned potentials", "space_group": "Pnma", "cell": {"a": 8.423, "b": 4.567, "c": 12.245}, "sites": [["Ca", "4c", 0.2032, 0.25, 0.1666], ["Au", "4c", 0.0035, 0.25, 0.6708], ["Au", "4c", 0.4046, 0.25, 0.4866], ["In", "4c", 0.0904, 0.25, 0.443], ["In", "4c", 0.1627, 0.25, 0.8608]]}}, "values": {"formation_energy_eV_per_atom": -0.591, "energy_above_hull_meV_per_atom": 10, "cohesive_energy_eV_per_atom": 3.34, "band_gap_eV": 0.0, "states_at_fermi_level_per_eV_per_atom": 0.36, "unenhanced_sommerfeld_coefficient_mJ_per_K2_per_mol_of_atoms": 0.85, "density_g_per_cm3": 9.36, "volume_Å3_per_atom": 23.55, "magnetic_order": "none", "formation_energy_with_spin_orbit_eV_per_atom": -0.604, "band_gap_with_spin_orbit_eV": 0.0, "states_at_fermi_level_with_spin_orbit_per_eV_per_atom": 0.35, "dimensions_of_bonding": 3, "is_polar": false, "nearest_neighbours_Å": {"Au–In": 2.69, "Ca–Au": 3.14}, "neighbours": {"Ca": "7 Au at 3.14 to 3.50 Å and 7 In at 3.49 to 3.84 Å", "Au1": "5 In at 2.69 to 2.92 Å and 4 Ca (2 at 3.35 and 2 at 3.50 Å)", "Au2": "4 In (1 at 2.71, 2 at 2.82 and 1 at 2.87 Å), 2 Au at 2.82 Å and 3 Ca (1 at 3.14 and 2 at 3.29 Å)", "In1": "4 Au (1 at 2.71, 2 at 2.79 and 1 at 2.88 Å), 4 In (2 at 3.08 and 2 at 3.24 Å) and 2 Ca at 3.49 and 3.53 Å", "In2": "5 Au at 2.69 to 2.92 Å, 2 In at 3.24 Å and 5 Ca (2 at 3.49, 1 at 3.76 and 2 at 3.84 Å)"}, "lowest_mixture_of_other_formulas": [{"formula": "Ca2Au3In4", "space_group": "Pnma", "share_of_atoms": 0.623, "formation_energy_eV_per_atom": -0.626, "structure_is_from": "the Materials Project"}, {"formula": "Ca4Au10In3", "space_group": "Cmce", "share_of_atoms": 0.262, "formation_energy_eV_per_atom": -0.668, "structure_is_from": "the Materials Project"}, {"formula": "AuIn2", "space_group": "Fm-3m", "share_of_atoms": 0.115, "formation_energy_eV_per_atom": -0.312, "structure_is_from": "the Materials Project"}], "energy_above_that_mixture_meV_per_atom": 10}, "notes_on_the_results": {"notes": ["The relaxed crystal is itself among the listed phases, one built by analogy with a form of SrAu₂In₂.", "No lower state came from starting with parallel spins."]}, "run_times": {"relaxation_and_ground_state": ["The learned potential PET-MAD, first guess at the structure, which DFT may not use (20 atoms): 19 s on 4 vCPUs (AMD EPYC).", "Our DFT code, r²SCAN single point, 2 runs (20 atoms): 16 s (72 k-points, light settings) and 43 s (24 k-points, spin-polarised) on 4 vCPUs.", "Our DFT code, r²SCAN single point, 3 runs (20 atoms): from 11 s (72 k-points, spin-polarised, light settings) to 18 s (192 k-points) on 16 vCPUs (AMD EPYC), summing to 41 s.", "Our DFT code, r²SCAN relaxation (20 atoms, 96 k-points, 4 steps): 19 s on 16 vCPUs (AMD EPYC).", "Our DFT code, r²SCAN single point with band energies (20 atoms, 120 k-points, bands at 108 k-points): 35 s on 16 vCPUs (AMD EPYC).", "Our DFT code, r²SCAN single point with density of states (20 atoms, 48 k-points, 384-point k-mesh for the density of states): 22 s on 16 vCPUs (AMD EPYC).", "Our DFT code, r²SCAN+SOC single point with density of states (20 atoms, 48 k-points, 384-point k-mesh for the density of states): 51 s on 16 vCPUs (AMD EPYC).", "Together these used 50 vCPU-minutes."]}}